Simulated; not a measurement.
{"formula": "ZnBeTe2", "space_group": "Pmn2_1", "property": "self-trapping of a carrier as a small polaron", "of": {"carrier": "hole"}, "method": {"name": "r²SCAN+rVV10 supercell at one k-point, searched from several distortions in PBEsol, with the carrier's self-interaction avoided by taking its energy from an orbital of the distorted, neutral cell and its forces from a run with a twentieth of it", "program": "VASP 6.6.1, with our DFT code for the permittivities", "known_error": "In 34 cases in oxides and halides, of which only three were free holes, it agreed with measurement on whether a carrier traps itself."}, "notes": ["The values leave out spin–orbit coupling.", "The remaining notes are on the crystal's structure and ground state.", "The gap in r²SCAN+rVV10 is typically 20 to 30% too narrow, by our tests.", "With spin–orbit coupling a gap in r²SCAN+rVV10 is usually too narrow, so it needn't be nearer the real one than the gap without."], "caution": "Some of these results are doubtful; see the notes after them.", "structure": {"cell": {"a": 4.134, "b": 8.298, "c": 5.859}, "sites": [["Zn", "2a", 0, 0.1342, 0], ["Be", "2a", 0, 0.6169, 0.0014], ["Te", "2a", 0, 0.3887, 0.2672], ["Te", "2a", 0, 0.8625, 0.229]], "relaxed_in": "r²SCAN+rVV10", "starting_structure": "a calculated one from the Alexandria database"}, "values": {"trapping_energy_eV": 0.0}, "ground_state": {"method": "r²SCAN+rVV10", "program": "our DFT code", "energy_above_hull_meV_per_atom": 13, "magnetic_order": "none"}, "notes_on_the_results": {"notes": ["The supercell has 48 atoms, and its images lie 10.2 Å apart. In that cell, at one mean-value k-point, away from Γ, VASP relaxed four starting distortions with PBEsol, in which none bound the hole, and then the likeliest of them with r²SCAN+rVV10. In r²SCAN+rVV10, at that k-point, the undistorted cell's highest filled orbital is 80% on Te and 18% on Zn, counting only what lies within spheres about the atoms.", "No self-trapped hole was found. From the likeliest starting structure it spread too far to count as localised in both functionals, even when the forces that it exerts on the atoms were artificially increased. So the trapping energy is given as 0. A large polaron, wider than the cell, isn't ruled out.", "A starting distortion around a single atom was calculated for Te, and for no other element. The valence-band top is mixed with Zn's 3d levels, which r²SCAN+rVV10 puts too high. That favours a free hole, so a hole that would trap itself may have been missed."]}, "run_times": {"this_property": ["Our DFT code, r²SCAN single point, 2 runs (8 atoms): 7 s (48 k-points) and 15 s (210 k-points) on 4 vCPUs (AMD EPYC).", "Our DFT code, r²SCAN single point with band energies, 2 runs (8 atoms, 48 k-points): 13 s (bands at 18 k-points) and 26 s (bands at 87 k-points) on 4 vCPUs (AMD EPYC).", "Our DFT code, r²SCAN DFPT Γ-point phonons, permittivity and Born charges with their ground state (8 atoms, 80 k-points, 350-point k-mesh for the density and further k-points of its own for the field's response): 74 s on 16 vCPUs (Intel Xeon)."]}}